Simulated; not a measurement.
{"material": "amorphous SiO₂/largely crystalline HfO₂ with an oxide layer of 50% Ge and 50% In", "family": "dipole layers between amorphous silica and largely crystalline hafnia", "design": {"dopant": "In", "codopant": "Ge", "share": 50}, "added_cations_1e14_per_cm2": {"Ge": 3.63, "In": 3.63}, "method": "Learned potentials made this structure. NEP89 quenched the two films, and PET-MAD relaxed them, and then, with every mass set to 25 u, melted the middle of the stack at 5000 K, held it at 3200 K for 4.5 ps, cooled it to 1400 K in 9 ps and then to 100 K, and relaxed it. r²SCAN at 500 eV (PAW, Γ point, dipole correction) then relaxed it for up to 12 steps, towards 0.12 eV/Å. Atoms tagged 0 stayed where the potentials put them, and those tagged 2 moved as one body. The undoped stacks' and crystalline oxides' values were calculated beforehand in the DFT code, with the same PAW files. A threshold shift is the vacuum step of a blank, which is the same stack with a layer of HfO₂, less this stack's.", "check_against_measurements": "This method missed its check: for six elements, differences between mean shifts were 0.32 V off, where 0.25 was allowed and predicting no change gives 0.44. That supports a large change's direction, and not its size. The other quantities are unchecked. No measured shift was compared for Ge. No measured shift was compared for In.", "limits": "There is no silicon channel, gate metal or fixed charge, and the layer was put at the interface by hand. The potentials have no explicit long-range electrostatics. PET-MAD's energies favour large dipoles more than r²SCAN's do, so it probably exaggerates differences between layers. The slab's free faces can set its gap. The melt's height is fixed by an assumed volume for each oxide, which the added thickness mostly repeats.", "note": "This is one small glass. Its step scatters from glass to glass by 0.6 to 1.2 V, depending on the layer, so only the mean of many is a prediction. A state's shares are as the DFT code divides it among the atoms, and another division would give other shares.", "zero_of_the_shifts": "The blank only adds HfO₂ to HfO₂, which should shift nothing, yet its vacuum step lies 0.26 ± 0.05 V from that of the stack with no layer, for an unknown cause. So the zero of these shifts is unsure by about that much, and those from the blank were mostly more negative than the measured ones. This layer's mean shift is negative from the blank and positive from the stack with no layer, so the calculation doesn't show which way it moves a threshold.", "threshold_shift_of_all_cells_V": {"mean": -0.031, "standard_error": 0.067, "cells": 126, "mean_from_the_stack_with_no_layer": 0.234}, "r2SCAN": {"vacuum_step_hafnia_less_silica_eV": -2.296, "slab_gap_eV": 3.604, "highest_filled_state_shares": {"O": 0.96, "Si": 0.01, "Hf": 0.01, "Ge": 0.02, "In": 0.0}, "lowest_empty_state_shares": {"O": 0.56, "Si": 0.03, "Hf": 0.11, "Ge": 0.08, "In": 0.22}, "threshold_shift_V": 0.293, "largest_force_left_eV_per_angstrom": 0.067, "dopants": {"Ge": {"effective_coordination_number": 4.35, "oxygen_bond_angstrom": 1.796, "share_of_its_oxygens_on_Si": 0.27, "share_of_its_oxygens_on_Hf": 0.73}, "In": {"effective_coordination_number": 4.58, "oxygen_bond_angstrom": 2.109, "share_of_its_oxygens_on_Si": 0.5, "share_of_its_oxygens_on_Hf": 0.62}}, "Si_O_Si_bridges": 40, "oxygens_on_one_Si": 16, "O_O_bonds": 0}, "structure_from_the_learned_potentials": {"cell_angstrom": [10.5, 10.5, 30.0], "elements": "O O Si O Si Si Si O O O O Si O O O O O O O Si O Si O Si O Si Si O O Si O Si O O O O O Si O O Si O Si Si O O Si O O O O Si Si O O O Si O Si O O O O O O O O Si O Si Si O Hf O O Hf O Hf O O Hf O Hf O O O O O Hf Hf O O Hf O O O O Hf O O Hf O O O O O O O Hf Hf O O O O Hf O Hf O Hf Hf O O Hf Hf Hf O O Hf O O Hf O Hf O O O O Hf O Hf O O O O O O O O Ge In O Ge O In O In O O O Ge O O Ge O O In", "tags": "0111000110110110100101010110110110111100010001011111101100011000100111012211111112222121122112112121121111221221212222211222112122222111221121211111111111111111111111", "positions_angstrom": [[1.367, 3.552, 9.333], [1.074, 5.609, 11.097], [6.929, 4.794, 9.852], [5.654, 7.072, 16.541], [2.68, 0.043, 7.538], [1.785, 3.06, 7.837], [7.221, 2.867, 6.222], [3.876, 8.362, 10.995], [9.07, 10.081, 11.089], [1.906, 1.447, 7.77], [6.857, 8.88, 11.796], [3.664, 8.279, 12.58], [5.672, 4.278, 8.925], [0.381, 1.899, 13.479], [5.177, 3.002, 11.374], [3.459, 10.0, 8.884], [3.577, 9.805, 13.106], [0.466, 3.497, 6.912], [2.461, 7.602, 8.863], [3.025, 0.215, 14.305], [6.526, 1.433, 5.82], [0.212, 9.196, 17.813], [8.234, 2.994, 7.574], [7.491, 10.07, 10.873], [9.153, 5.465, 6.844], [7.148, 6.626, 15.848], [1.791, 2.702, 13.359], [6.089, 9.77, 7.054], [6.908, 1.016, 11.266], [6.735, 2.575, 11.618], [8.081, 5.749, 9.162], [10.47, 9.328, 11.131], [3.757, 0.01, 15.699], [5.876, 3.805, 6.434], [1.467, 10.332, 14.589], [1.736, 3.9, 14.464], [6.018, 5.501, 11.041], [1.942, 4.307, 10.658], [10.291, 7.312, 8.157], [7.688, 7.738, 7.632], [4.943, 3.433, 7.745], [1.903, 3.23, 11.86], [8.811, 6.591, 7.965], [9.366, 3.856, 6.692], [3.839, 0.305, 6.39], [4.238, 4.838, 13.02], [5.399, 0.698, 6.787], [3.468, 4.821, 10.501], [10.421, 7.831, 11.762], [6.863, 5.29, 14.999], [4.976, 7.719, 13.387], [0.942, 6.701, 12.294], [0.501, 4.942, 14.792], [5.242, 8.067, 8.844], [7.623, 3.504, 10.582], [10.239, 0.054, 18.592], [3.756, 8.474, 9.416], [8.5, 3.417, 5.302], [6.584, 8.789, 8.222], [3.058, 1.781, 13.796], [3.054, 0.396, 19.643], [1.533, 9.385, 7.241], [3.312, 3.668, 7.535], [7.314, 9.8, 9.271], [7.003, 2.959, 13.166], [0.505, 9.265, 9.634], [5.182, 1.82, 7.977], [0.34, 0.261, 13.493], [9.685, 4.187, 15.256], [4.729, 4.574, 11.504], [1.046, 8.33, 8.42], [0.921, 10.252, 12.053], [8.399, 9.686, 23.164], [4.901, 0.622, 24.691], [4.138, 4.024, 16.615], [10.062, 7.468, 20.7], [1.717, 7.185, 20.687], [2.997, 0.371, 17.487], [8.43, 1.204, 21.629], [3.799, 7.353, 19.113], [10.052, 0.559, 20.612], [10.146, 5.554, 22.882], [1.394, 4.435, 23.168], [3.149, 0.298, 22.879], [3.147, 5.546, 22.873], [1.101, 5.566, 16.169], [10.149, 0.304, 22.871], [7.2, 9.991, 17.139], [2.224, 4.011, 17.352], [6.649, 7.022, 24.264], [1.397, 0.62, 24.692], [8.322, 6.468, 16.923], [2.952, 8.908, 20.305], [1.394, 3.063, 24.642], [2.344, 7.365, 12.804], [9.168, 2.133, 19.497], [4.894, 3.064, 24.646], [8.334, 9.972, 15.484], [3.146, 3.02, 22.686], [4.847, 9.191, 21.067], [7.102, 2.108, 20.552], [8.396, 5.874, 24.698], [4.714, 1.547, 17.759], [1.005, 1.972, 20.627], [10.221, 7.936, 18.72], [6.907, 2.128, 18.371], [10.147, 8.277, 22.685], [6.648, 8.275, 22.681], [6.691, 5.484, 20.172], [10.148, 7.024, 24.27], [4.898, 5.873, 24.687], [4.777, 9.536, 18.08], [10.149, 3.028, 22.684], [6.159, 4.55, 18.51], [3.149, 7.019, 24.26], [3.148, 8.272, 22.677], [10.15, 1.771, 24.266], [6.65, 0.303, 22.874], [6.649, 1.769, 24.269], [3.141, 2.173, 20.604], [8.08, 4.081, 20.892], [8.399, 0.621, 24.692], [1.398, 9.686, 23.163], [3.148, 1.769, 24.27], [10.22, 3.711, 20.282], [4.881, 5.233, 20.958], [8.398, 8.316, 24.637], [2.895, 5.609, 20.134], [4.897, 8.314, 24.635], [8.4, 3.062, 24.639], [4.898, 4.431, 23.167], [6.649, 5.55, 22.876], [8.398, 4.438, 23.169], [8.894, 1.437, 15.899], [6.249, 2.846, 15.856], [1.508, 4.447, 21.092], [1.4, 8.314, 24.636], [4.899, 9.685, 23.163], [1.142, 9.641, 21.048], [6.833, 8.712, 20.628], [1.4, 5.873, 24.693], [0.153, 3.791, 18.169], [6.643, 3.024, 22.688], [8.017, 6.919, 20.897], [5.099, 2.132, 20.778], [0.278, 5.968, 13.578], [1.853, 9.224, 17.906], [8.8, 9.283, 20.923], [6.157, 0.423, 18.125], [5.148, 4.18, 14.649], [6.659, 10.227, 14.294], [5.627, 3.173, 17.492], [9.419, 10.168, 13.805], [10.166, 5.974, 17.692], [1.974, 5.65, 18.42], [10.031, 1.9, 17.512], [7.495, 7.875, 14.769], [1.756, 1.923, 17.162], [6.749, 0.081, 19.78], [6.424, 8.722, 13.502], [9.992, 9.144, 16.4], [6.4, 7.395, 19.166], [5.12, 7.807, 18.009], [3.142, 3.561, 19.184], [9.93, 5.648, 19.794], [8.078, 3.095, 14.856]]}, "structure_after_r2SCAN": {"cell_angstrom": [10.5, 10.5, 30.0], "elements": "O O Si O Si Si Si O O O O Si O O O O O O O Si O Si O Si O Si Si O O Si O Si O O O O O Si O O Si O Si Si O O Si O O O O Si Si O O O Si O Si O O O O O O O O Si O Si Si O Hf O O Hf O Hf O O Hf O Hf O O O O O Hf Hf O O Hf O O O O Hf O O Hf O O O O O O O Hf Hf O O O O Hf O Hf O Hf Hf O O Hf Hf Hf O O Hf O O Hf O Hf O O O O Hf O Hf O O O O O O O O Ge In O Ge O In O In O O O Ge O O Ge O O In", "tags": "0111000110110110100101010110110110111100010001011111101100011000100111012211111112222121122112112121121111221221212222211222112122222111221121211111111111111111111111", "positions_angstrom": [[1.367, 3.552, 9.333], [1.058, 5.652, 11.062], [6.923, 4.804, 9.849], [5.586, 7.23, 16.537], [2.68, 0.043, 7.538], [1.785, 3.06, 7.837], [7.221, 2.867, 6.222], [3.845, 8.385, 11.001], [9.057, 10.114, 11.073], [1.906, 1.447, 7.77], [6.855, 8.906, 11.803], [3.62, 8.293, 12.585], [5.672, 4.278, 8.925], [0.32, 1.955, 13.448], [5.146, 3.026, 11.362], [3.459, 10.0, 8.884], [3.497, 9.808, 13.129], [0.466, 3.497, 6.912], [2.461, 7.602, 8.863], [2.949, 0.258, 14.295], [6.526, 1.433, 5.82], [0.108, 9.375, 17.799], [8.234, 2.994, 7.574], [7.479, 10.093, 10.868], [9.153, 5.465, 6.844], [7.08, 6.741, 15.868], [1.734, 2.75, 13.344], [6.089, 9.77, 7.054], [6.88, 1.032, 11.268], [6.702, 2.594, 11.606], [8.081, 5.749, 9.162], [10.45, 9.355, 11.123], [3.673, 0.109, 15.702], [5.876, 3.805, 6.434], [1.386, 10.399, 14.595], [1.676, 3.943, 14.46], [6.007, 5.517, 11.029], [1.924, 4.343, 10.64], [10.291, 7.312, 8.157], [7.688, 7.738, 7.632], [4.943, 3.433, 7.745], [1.868, 3.289, 11.857], [8.811, 6.591, 7.965], [9.366, 3.856, 6.692], [3.839, 0.305, 6.39], [4.19, 4.895, 12.979], [5.399, 0.698, 6.787], [3.45, 4.846, 10.472], [10.39, 7.864, 11.765], [6.791, 5.401, 15.025], [4.946, 7.756, 13.384], [0.904, 6.721, 12.276], [0.441, 4.987, 14.776], [5.242, 8.067, 8.844], [7.606, 3.512, 10.579], [10.143, 0.25, 18.556], [3.756, 8.474, 9.416], [8.5, 3.417, 5.302], [6.584, 8.789, 8.222], [2.992, 1.814, 13.764], [2.931, 0.59, 19.627], [1.533, 9.385, 7.241], [3.312, 3.668, 7.535], [7.314, 9.8, 9.271], [6.953, 3.014, 13.147], [0.505, 9.265, 9.634], [5.182, 1.82, 7.977], [0.267, 0.318, 13.486], [9.636, 4.237, 15.292], [4.707, 4.6, 11.476], [1.046, 8.33, 8.42], [0.875, 10.28, 12.068], [8.28, 9.927, 23.145], [4.782, 0.862, 24.672], [4.053, 4.183, 16.603], [9.952, 7.672, 20.698], [1.612, 7.389, 20.67], [2.898, 0.54, 17.461], [8.319, 1.436, 21.616], [3.691, 7.537, 19.093], [9.932, 0.759, 20.58], [10.027, 5.795, 22.863], [1.276, 4.676, 23.149], [3.03, 0.539, 22.86], [3.028, 5.786, 22.854], [1.033, 5.664, 16.131], [10.03, 0.544, 22.852], [7.094, 10.17, 17.135], [2.139, 4.169, 17.34], [6.53, 7.262, 24.245], [1.278, 0.861, 24.673], [8.24, 6.579, 16.962], [2.847, 9.11, 20.285], [1.275, 3.303, 24.623], [2.307, 7.366, 12.809], [9.058, 2.329, 19.47], [4.775, 3.304, 24.627], [8.232, 10.101, 15.476], [3.028, 3.26, 22.667], [4.737, 9.396, 21.047], [6.97, 2.317, 20.55], [8.277, 6.115, 24.679], [4.599, 1.723, 17.748], [0.885, 2.171, 20.65], [10.117, 8.131, 18.727], [6.796, 2.324, 18.365], [10.028, 8.518, 22.666], [6.529, 8.516, 22.662], [6.582, 5.695, 20.133], [10.03, 7.265, 24.251], [4.779, 6.113, 24.668], [4.674, 9.714, 18.087], [10.03, 3.268, 22.665], [6.028, 4.733, 18.503], [3.03, 7.26, 24.242], [3.029, 8.512, 22.658], [10.03, 2.011, 24.247], [6.531, 0.543, 22.855], [6.53, 2.009, 24.25], [3.018, 2.361, 20.595], [7.955, 4.295, 20.866], [8.28, 0.861, 24.673], [1.279, 9.926, 23.144], [3.029, 2.009, 24.251], [10.099, 3.908, 20.278], [4.776, 5.426, 20.942], [8.278, 8.556, 24.618], [2.778, 5.81, 20.109], [4.778, 8.554, 24.616], [8.281, 3.303, 24.621], [4.778, 4.672, 23.148], [6.53, 5.791, 22.857], [8.279, 4.678, 23.15], [8.789, 1.554, 15.89], [6.165, 2.973, 15.852], [1.39, 4.661, 21.08], [1.281, 8.555, 24.617], [4.78, 9.926, 23.144], [1.024, 9.846, 21.028], [6.721, 8.921, 20.609], [1.281, 6.114, 24.674], [0.083, 3.963, 18.184], [6.524, 3.264, 22.67], [7.911, 7.13, 20.888], [4.969, 2.303, 20.793], [0.209, 5.974, 13.536], [1.748, 9.398, 17.889], [8.685, 9.503, 20.911], [6.051, 0.615, 18.112], [5.076, 4.29, 14.63], [6.556, 10.286, 14.283], [5.523, 3.349, 17.476], [9.326, 10.271, 13.8], [10.13, 6.155, 17.687], [1.86, 5.838, 18.392], [9.924, 2.1, 17.481], [7.457, 7.96, 14.778], [1.664, 2.092, 17.135], [6.648, 0.284, 19.77], [6.386, 8.769, 13.494], [9.88, 9.26, 16.395], [6.284, 7.599, 19.158], [5.012, 7.986, 17.983], [3.035, 3.753, 19.184], [9.837, 5.846, 19.794], [7.996, 3.21, 14.839]]}, "run_times": ["melt and quench of 2 cells with the learned potential PET-MAD, 64 runs (166 atoms): 2,093 to 8,731 s each on 4 vCPUs (AMD EPYC, Intel Xeon).", "r²SCAN relaxation, 128 runs (166 atoms): 123 to 1,197 s each on 16 vCPUs (AMD EPYC, Intel Xeon).", "HSE06 single point, 4 runs (166 atoms): 577 to 977 s each on 16 vCPUs (AMD EPYC, Intel Xeon)."]}